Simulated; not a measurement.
{"formula": "ZnVO(AsO4)", "space_group": "Pnma", "property": "electric field gradients and quadrupole couplings", "method": {"name": "r²SCAN", "program": "dft", "known_error": "In our tests on 74 crystals, none a known magnet or with a U, 83 quadrupole couplings lay typically 10% from the measured ones, but small ones can be far off, and in four salts with nearly degenerate d orbitals Fe's Mössbauer splittings were mostly 1.6 to 3 times too large."}, "notes": ["The gradients are for atoms at rest. Vzz is the tensor's principal value of largest size. A coupling is the size of eQVzz/h, for the isotope's tabulated quadrupole moment Q (Stone, IAEA, INDC(NDS)-0833, 2021). A site's number counts its element's sites in the structure's order.", "The gradients are those of the magnetic state, whose order, uneven filling of the orbitals or slight distortion can give a site a gradient or an asymmetry that the structure's symmetry forbids. Where it makes a site's atoms differ, the largest is given. An NQR line leaves out the hyperfine field of that order, which would split it.", "The remaining notes are on the crystal's structure and ground state.", "r²SCAN can choose the wrong magnetic order, or give one to a crystal that really has none."], "caution": "The crystal's structure or ground state is in some doubt; see the notes after the results.", "values": {"sites": {"Zn": {"Vzz_1e21_V_per_m2": -9.11, "asymmetry": 0.01, "isotope": "67Zn", "quadrupole_coupling_size_MHz": 26.9, "highest_NQR_line_MHz": 8.06}, "V": {"Vzz_1e21_V_per_m2": 8.68, "asymmetry": 0.19, "isotope": "51V", "quadrupole_coupling_size_MHz": 10.9, "highest_NQR_line_MHz": 2.33}, "As": {"Vzz_1e21_V_per_m2": -7.49, "asymmetry": 0.37, "Vzz_axis": "at 13° to its shortest bond (to O)", "isotope": "75As", "quadrupole_coupling_size_MHz": 56.3, "highest_NQR_line_MHz": 28.8}, "O1": {"Vzz_1e21_V_per_m2": 3.36, "asymmetry": 0.04, "isotope": "17O", "quadrupole_coupling_size_MHz": 2.08, "highest_NQR_line_MHz": 0.624}, "O2": {"Vzz_1e21_V_per_m2": 13.7, "asymmetry": 0.39, "isotope": "17O", "quadrupole_coupling_size_MHz": 8.48, "highest_NQR_line_MHz": 2.47}, "O3": {"Vzz_1e21_V_per_m2": 12.5, "asymmetry": 0.41, "isotope": "17O", "quadrupole_coupling_size_MHz": 7.74, "highest_NQR_line_MHz": 2.25}, "O4": {"Vzz_1e21_V_per_m2": 12.8, "asymmetry": 0.64, "isotope": "17O", "quadrupole_coupling_size_MHz": 7.92, "highest_NQR_line_MHz": 2.22}}}, "structure": {"cell": {"a": 8.63, "b": 5.935, "c": 8.049}, "sites": [["Zn", "4c", 0.1714, 0.25, 0.3331], ["V", "4a", 0, 0, 0], ["As", "4c", 0.2028, 0.25, 0.711], ["O", "4c", 0.0815, 0.25, 0.1229], ["O", "4c", 0.0815, 0.25, 0.5502], ["O", "4c", 0.3887, 0.25, 0.6369], ["O", "8d", 0.1808, 0.0193, 0.8355]], "relaxed_in": "r²SCAN", "starting_structure": "a calculated one from the Materials Project"}, "ground_state": {"method": "r²SCAN", "program": "dft", "energy_above_hull_meV_per_atom": 79, "magnetic_order": "antiferromagnetic"}, "notes_on_the_results": {"notes": ["By Löwdin's projections, As's p orbital along the axis of Vzz holds 0.66 electrons, and the two across it 0.66 each on average. These counts move charge from anions to cations, so they compare only between sites with like neighbours, and to about 0.03 electron. In our tests an imbalance of under 0.2 electron followed the gradient poorly.", "The remaining notes are on the crystal's structure and ground state.", "The crystal's relaxation began in space group P2_12_12_1 with 32 atoms in the primitive cell, and ended within 0.03 Å of the higher symmetry of space group Pnma.", "Without a U, the gap in r²SCAN of a compound with moments on an open d shell can be several times too narrow."]}, "run_times": {"this_property": ["r²SCAN single point with electric field gradients (32 atoms, 128 k-points, spin-polarised): 86 s on 16 vCPUs (AMD EPYC).", "r²SCAN single point (32 atoms, 128 k-points, spin-polarised): 1.7 min on 16 vCPUs (AMD EPYC).", "Together these used 50 vCPU-minutes."]}}